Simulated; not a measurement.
{"formula": "Pd3Pt2", "space_group": "I4/mmm", "property": "relaxed structure and formation energy", "method": {"name": "r²SCAN", "program": "dft", "known_error": "On alloys and other crystals with few anions or none in our tests, it missed measured formation enthalpies by 0.05 eV per atom and volumes by 1.5% on average. Its competing phases and elements may have used any of our builds. Put on one zero, their energies agreed within 0.13 meV per atom in nine of ten, but about one magnetic run in fifty ended in another state."}, "notes": ["A learned potential took the relaxation's first steps, and DFT finished it. No distortion of lower symmetry was looked for, except any that an order of spins or orbitals brings, so the crystal may be unstable against one.", "The values with spin–orbit coupling rest on a further run, with no atom moved and the spins started along c. All the others leave it out.", "The hull is built from a list of measured and predicted phases of these elements, in the same method. Most of those were relaxed by a learned potential and then loosely by DFT, which in a few left the potential's cell as it was.", "In our tests the cohesive energies of 22 transition metals missed by 0.4 eV per atom on average, and a compound carries its elements' errors in proportion.", "The states at the Fermi level are averaged over about 0.1 eV.", "A label such as Pd1 counts that element's sites, in the structure's order.", "The formation energy is relative to fcc Pd (ferromagnetic in r²SCAN, unlike the real metal; the moments lower that metal by about 10 meV per Pd atom) and fcc Pt.", "Our list of phases has no other structure of this formula, so none was compared.", "The magnetic orders were compared without spin–orbit coupling, which is strong on Pt, and can change which is lowest."], "caution": "Some of these results are doubtful; see the notes after them.", "values": {"formation_energy_eV_per_atom": -0.024, "energy_above_hull_meV_per_atom": 12, "cohesive_energy_eV_per_atom": 4.76, "band_gap_eV": 0.0, "states_at_fermi_level_per_eV_per_atom": 1.46, "unenhanced_sommerfeld_coefficient_mJ_per_K2_per_mol_of_atoms": 3.45, "density_g_per_cm3": 15.63, "volume_Å3_per_atom": 15.08, "magnetic_order": "ferromagnetic", "kind_of_order_is_decided_in_this_method": true, "net_moment_μB_per_formula_unit": 1.95, "formation_energy_with_spin_orbit_eV_per_atom": -0.027, "band_gap_with_spin_orbit_eV": 0.0, "states_at_fermi_level_with_spin_orbit_per_eV_per_atom": 1.75, "dimensions_of_bonding": 3, "is_polar": false, "nearest_neighbours_Å": {"Pd–Pd": 2.77, "Pt–Pt": 2.77}, "neighbours": {"Pd1": "4 Pd at 2.77 Å and 8 Pt at 2.78 Å [cuboctahedron]", "Pd2": "8 Pd at 2.77 Å and 4 Pt at 2.78 Å [cuboctahedron]", "Pt": "4 Pt at 2.77 Å and 8 Pd at 2.78 Å [cuboctahedron]"}, "lowest_mixture_of_other_formulas": [{"formula": "Pd5Pt3", "space_group": "R-3m", "share_of_atoms": 0.8, "formation_energy_eV_per_atom": -0.035, "structure_is_from": "Alexandria"}, {"formula": "PdPt", "space_group": "R-3m", "share_of_atoms": 0.2, "formation_energy_eV_per_atom": -0.04, "structure_is_from": "the Materials Project"}], "energy_above_that_mixture_meV_per_atom": 12}, "structure": {"cell": {"a": 2.766, "c": 19.708}, "sites": [["Pd", "2a", 0, 0, 0], ["Pd", "4e", 0, 0, 0.2001], ["Pt", "4e", 0, 0, 0.4]], "relaxed_in": "r²SCAN", "before_relaxation": {"source": "a calculated one from the Alexandria database", "space_group": "I4/mmm", "cell": {"a": 2.794, "c": 19.775}, "sites": [["Pd", "2a", 0, 0, 0], ["Pd", "4e", 0, 0, 0.2], ["Pt", "4e", 0, 0, 0.4]]}}, "notes_on_the_results": {"notes": ["The relaxed crystal is itself among the listed phases, one from Alexandria.", "DFT often gives a metal weak moments that the real one lacks, so this one's may not be real.", "Spin–orbit coupling's change in the states at the Fermi level is so large that it may come from a sharp peak in the density of states, and is then unreliable.", "Spin–orbit coupling takes its largest spin moment from 0.44 to 0.26 μB."]}, "run_times": {"relaxation_and_ground_state": ["The learned potential PET-MAD, first guess at the structure, which DFT may not use (5 atoms): 11 s on 4 vCPUs (Intel Xeon).", "r²SCAN single point, 23 runs: from 6 s (5 atoms, 128 k-points, spin-polarised) to 31 s (10 atoms, 288 k-points, spin-polarised, light settings) on 4 vCPUs (AMD EPYC), summing to 5.7 min.", "r²SCAN single point, 4 runs (10 atoms, 324 k-points, spin-polarised, light settings): 7 to 11 s each on 16 vCPUs (AMD EPYC), summing to 36 s.", "r²SCAN relaxation (5 atoms, 484 k-points, spin-polarised, 5 steps): 18 s on 4 vCPUs (AMD EPYC).", "r²SCAN relaxation, 2 runs (5 atoms, 1,323 k-points, 5 steps): 10 s and 14 s (spin-polarised) on 16 vCPUs (AMD EPYC).", "r²SCAN single point, 3 runs (5 atoms, 675 k-points, spin-polarised, light settings): 24 to 73 s each on 4 vCPUs (AMD EPYC), summing to 2.0 min.", "r²SCAN single point with band energies (5 atoms, 1,323 k-points, bands at 292 k-points, spin-polarised): 13 s on 16 vCPUs (AMD EPYC).", "r²SCAN single point with density of states (5 atoms, 288 k-points, 2,304-point k-mesh for the density of states, spin-polarised): 15 s on 4 vCPUs (AMD EPYC).", "r²SCAN+SOC single point with density of states (5 atoms, 288 k-points, 2,304-point k-mesh for the density of states): 41 s on 16 vCPUs (AMD EPYC).", "Together these used 64 vCPU-minutes."]}}